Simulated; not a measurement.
{"formula": "CaCuAs", "space_group": "P6_3/mmc", "property": "point defect", "of": {"defect": "As vacancy"}, "method": {"name": "r²SCAN supercell at one k-point, searched from several starting structures in PBEsol, corrected for its size, and set against HSE06's band edges", "program": "VASP 6.6.1, with our DFT code for the band edges and the permittivity, and pydefect 0.10.1 for the correction", "known_error": "Seven anion vacancies' levels were 0.6 eV from measured ones on average; formation energies were 0.5 eV off for Schottky and Frenkel pairs, nearly all in halides, and a like calculation of neutral oxygen vacancies was 0.8 eV off."}, "notes": ["Charges from +3 to +1 were calculated, in a supercell of 48 atoms whose images lie 10.7 Å apart. There, at one mean-value k-point, away from Γ, VASP relaxed six defect structures with PBEsol, and then, with r²SCAN, the best at each charge that the defect held. A relaxation stops, often at its first step in the second functional, once it is predicted to gain under 4 meV more in the first or 8 meV in the second, and that gain is counted. One that runs out of steps may have up to 50 meV left. The size correction (after Kumagai and Oba) uses a static permittivity of 20 to 22 by axis."], "caution": "Some of these results are doubtful; see the notes after them.", "values": {"host_band_gap_eV": 0.52, "stable_charges": [1, 0], "further_charges_may_be_stable": true, "transition_levels": [{"charges": "+1/0", "above_valence_band_eV": 0.49, "below_conduction_band_eV": 0.02, "kind": "shallow donor"}], "formation_energy_with_fermi_level_at_valence_band_top_eV": {"+1": 2.52, "0": 3.01}, "formation_energy_with_fermi_level_in_mid_gap_eV": 2.77, "growth_for_these_energies": {"favours_the_defect": "most", "chemical_potentials_from_elements_at_0_K_eV": {"As": -1.64}, "in_equilibrium_with": ["elemental Cu", "solid Ca₃As₂ from our own calculations"]}, "opposite_growth": {"chemical_potentials_from_elements_at_0_K_eV": {"As": 0.0}, "in_equilibrium_with": ["elemental As"], "adds_to_formation_energy_eV": 1.63}}, "structure": {"cell": {"a": 4.158, "c": 7.945}, "sites": [["Ca", "2a", 0, 0, 0], ["Cu", "2c", "1/3", "2/3", 0.25], ["As", "2d", "1/3", "2/3", 0.75]], "relaxed_in": "r²SCAN", "starting_structure": "a calculated one from the Materials Project"}, "ground_state": {"method": "r²SCAN", "program": "our DFT code", "energy_above_hull_meV_per_atom": 0, "magnetic_order": "none"}, "notes_on_the_results": {"notes": ["Aligned by the mean electrostatic potential, HSE06's valence-band top lies 0.27 eV below r²SCAN's, and its conduction-band bottom 0.12 eV above r²SCAN's, whose gap is 0.13 eV with the supercell's settings. Unless it is said below, a deep level stays put while those edges move, so its depth changes by that edge's shift.", "The level (+1/0) is shallow: no supercell had that charge, and a hydrogen-like model with a calculated band mass of 0.73 free-electron masses binds it by roughly 0.023 eV.", "At a charge of +1, its 3 nearest Cu (at first 2.40 Å away) move by under 0.05 Å on average.", "No run was made at a charge of 0, so a deeper state there isn't ruled out. No run was made at a negative charge, since the search stops where PBEsol shows no level of the defect's own for more electrons, so such a state isn't ruled out.", "The remaining notes are on the crystal's structure and ground state.", "In r²SCAN, a gap as narrow as this crystal's is often half the real one, or less."]}, "run_times": {"this_property": ["Our DFT code, r²SCAN single point (6 atoms, 108 k-points): 4 s on 4 vCPUs (AMD EPYC).", "Our DFT code, HSE06 single point with band energies (6 atoms, 196 k-points, bands at 2 k-points): 40 s on 16 vCPUs (AMD EPYC).", "Our DFT code, r²SCAN single point with band energies (6 atoms, 196 k-points, bands at 4 k-points): 6 s on 4 vCPUs (AMD EPYC).", "Our DFT code, r²SCAN DFPT Γ-point phonons, permittivity and Born charges with their ground state (6 atoms, 256 k-points, further k-points of its own for the field's response): 41 s on 16 vCPUs (AMD EPYC).", "pydefect, finite-size charge corrections, 7 runs: 2 to 3 s each on 4 vCPUs (AMD EPYC), summing to 17 s.", "Its runs, timed or not, include those on the perfect crystal, and any on an element, but not those behind its hull of competing phases."]}}